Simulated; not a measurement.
{"formula": "K4SrU3O12", "space_group": "Im-3m", "property": "Seebeck coefficient against doping and temperature", "of": {"carriers": "holes"}, "method": {"name": "Boltzmann equation at a constant relaxation time, on r²SCAN's bands with spin–orbit coupling", "program": "The DFT code and BoltzTraP2 26.3.1", "known_error": "In our only tests with gaps over 1 eV in r²SCAN, on three oxides and TiCoSb, whose gaps reach 2.2 eV, it fell short of all 14 measured coefficients, typically by a third."}, "notes": ["BoltzTraP2 interpolated the bands from 29 k-points that symmetry leaves distinct, and misses further points near the edges by about 2 meV.", "Each mass is that of one parabolic band with as many holes and the same conductivity or Seebeck coefficient.", "While one sign of carrier conducts, the coefficient depends on how the relaxation time changes with energy, and not on its length. The second set of values has scattering in proportion to the density of states, which in doped crystals missed measurements by more, nearly always falling short, and sometimes had the wrong sign.", "The highest power factor is sought among the dopings of 10¹⁷ to 10²¹ per cm³ that give the coefficient the carriers' own sign, and leave the Fermi level within 0.5 eV of the gap.", "Doping only moves the Fermi level in the static crystal's bands, which is crude at 10²¹ per cm³. Phonon drag and polarons are left out, and whether the crystal can be so doped or so heated isn't calculated.", "The remaining notes are on the crystal's structure and ground state.", "Where empty 5f levels set the gap, that in r²SCAN can be far narrower than a hybrid functional's, and we haven't tested it against measurement.", "With spin–orbit coupling a gap in r²SCAN is usually too narrow, so it needn't be nearer the real one than the gap without."], "caution": "Some of these results are doubtful; see the notes after them.", "values": {"net_doping_per_cm3": [1e+18, 1e+19, 1e+20, 1e+21], "seebeck_coefficient_microvolt_per_K": {"300 K": [603, 405, 215, 71], "600 K": [691, 493, 297, 118], "900 K": [734, 536, 338, 147]}, "seebeck_coefficient_with_scattering_by_density_of_states_microvolt_per_K": {"300 K": [547, 350, 165, 36], "600 K": [636, 438, 243, 71], "900 K": [684, 485, 288, 101]}, "conductivity_over_relaxation_time_1e18_per_ohm_m_s": {"300 K": [0.02, 0.2, 2.0, 18], "600 K": [0.018, 0.18, 1.8, 16], "900 K": [0.015, 0.15, 1.5, 13]}, "undoped_seebeck_coefficient_microvolt_per_K": {"900 K": 983}, "undoped_seebeck_coefficient_with_scattering_by_density_of_states_microvolt_per_K": {"900 K": 993}, "undoped_conductivity_over_relaxation_time_1e18_per_ohm_m_s": {"900 K": 0.00033}, "undoped_carriers_of_each_sign_per_cm3": {"900 K": 2.1e+16}, "fermi_level_below_the_valence_band_top_eV": {"300 K": [-0.12, -0.06, 0.01, 0.14], "600 K": [-0.29, -0.17, -0.05, 0.12], "900 K": [-0.49, -0.31, -0.13, 0.08]}, "conductivity_mass_in_electron_masses": {"300 K": [1.4, 1.4, 1.4, 1.6], "600 K": [1.6, 1.6, 1.6, 1.8], "900 K": [1.9, 1.9, 1.9, 2.2]}, "seebeck_mass_in_electron_masses": {"300 K": [2.3, 2.3, 2.3, 2.4], "600 K": [2.3, 2.3, 2.3, 2.2], "900 K": [2.2, 2.2, 2.1, 2.0]}, "highest_power_factor_over_relaxation_time_1e10_W_per_m_K2_s": {"300 K": 11, "600 K": 24, "900 K": 29}, "doping_at_that_power_factor_per_cm3": {"300 K": 3e+20, "600 K": 5e+20, "900 K": 7e+20}, "seebeck_coefficient_at_that_power_factor_microvolt_per_K": {"300 K": 137, "600 K": 162, "900 K": 181}, "gap_of_these_bands_eV": 1.75}, "structure": {"cell": {"a": 8.702}, "sites": [["K", "8c", 0.25, 0.25, 0.25], ["Sr", "2a", 0, 0, 0], ["U", "6b", 0, 0.5, 0.5], ["O", "12d", 0.25, 0, 0.5], ["O", "12e", 0.2785, 0, 0]], "relaxed_in": "r²SCAN", "starting_structure": "a measured one from the Crystallography Open Database"}, "ground_state": {"method": "r²SCAN", "program": "dft", "energy_above_hull_meV_per_atom": 0, "magnetic_order": "none"}, "notes_on_the_results": {"notes": ["The bands have a gap of 1.75 eV, against a gap of 2.34 eV without spin–orbit coupling. r²SCAN puts empty f bands too low and filled ones too high, so these results would be unreliable if the narrow f bands of U lay near a band edge, which this calculation doesn't tell.", "Within 0.3 eV of their top, the valence bands have maxima at Γ (one valley, shared by 2 bands).", "The undoped values hang on the gap, and the coefficient above all on the assumption that electrons and holes have the same relaxation time. At 900 K they hold only for a perfect crystal, since a real one's defects can outnumber so few carriers. At 900 K the coefficient can be tens of μV/K off, since the sums count no state over 18 kT from the Fermi level. At 300 and 600 K the gap is too wide for the sums to give them."]}, "run_times": {"this_property": ["r²SCAN+SOC single point with band energies, 3 runs (20 atoms, 3×3×3 k-mesh): from 12 s (bands at 8 k-points) to 31 s (bands at 43 k-points) on 16 vCPUs (AMD EPYC), summing to 57 s.", "BoltzTraP2, band interpolation and Boltzmann transport (20 atoms, 17 bands, 29 irreducible k-points): 5 s on 4 vCPUs (AMD EPYC).", "BoltzTraP2, band interpolation and search for valleys (20 atoms, 17 bands, 29 irreducible k-points): 3 s on 4 vCPUs (AMD EPYC).", "Together these used 16 vCPU-minutes."]}}